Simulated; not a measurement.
{"formula": "Li2ZnSnS4", "space_group": "Pc", "property": "large polarons", "method": {"name": "r²SCAN, by Fröhlich's model and Feynman's solution of it, from the band masses, the Born charges and the vibrations at Γ", "program": "dft", "known_error": "In our tests on six simple semiconductors and halides, the electrons' coupling lay within 20% of the value that follows from measurements in five (listed by Devreese, arXiv:cond-mat/0004497) and was half of it in CuCl (whose measured phonon we took from memory), and holes, edges of d or f bands and compounds of Pb, Bi or Po weren't tested."}, "notes": ["Spin–orbit coupling is left out. Where an edge is made of the levels of Sn, other than s levels, it can change that carrier's mass severalfold, and the other values change with the mass.", "Masses are in electron masses, at the polar phonons' energy from each band edge, and α is the Fröhlich coupling. The model leaves out short-range forces, which can trap a carrier whatever its α.", "The remaining notes are on the crystal's structure and ground state.", "The gap in r²SCAN is typically 20 to 30% too narrow, by our tests."], "values": {"electron_frohlich_coupling": 0.951, "electron_polaron_binding_meV": 42, "electron_polaron_mass_m_e": 0.54, "hole_frohlich_coupling": 1.57, "hole_polaron_binding_meV": 70, "hole_polaron_mass_m_e": 1.8, "mean_longitudinal_polar_phonon_meV": 44}, "structure": {"cell": {"a": 6.393, "b": 6.734, "c": 10.211, "beta": 128.72}, "sites": [["Li", "2a", 0, 0.1633, 0], ["Li", "2a", 0.253, 0.3346, 0.7535], ["Zn", "2a", 0.7475, 0.3263, 0.2506], ["Sn", "2a", 0.4989, 0.1724, 0.5024], ["S", "2a", 0.116, 0.1799, 0.4964], ["S", "2a", 0.3832, 0.3271, 0.2529], ["S", "2a", 0.6262, 0.1657, 0.0087], ["S", "2a", 0.866, 0.3446, 0.7487]], "relaxed_in": "r²SCAN", "starting_structure": "a calculated one from the Materials Project"}, "ground_state": {"method": "r²SCAN", "program": "dft", "energy_above_hull_meV_per_atom": 0, "magnetic_order": "none"}, "notes_on_the_results": {"notes": ["ε∞ is 4.64 and ε₀ is 7.37, and 1/ε∞ − 1/ε₀, as a mean over directions, is 0.0796. The longitudinal polar modes that screen most lie between 19 and 52 meV.", "Electrons, at Γ: the conductivity mass is 0.46, and α uses ⟨√m⟩² = 0.44. Summed over the polar modes, α is 0.95, and with a mean phonon of 43 meV the length √(ħ/2mω) is 14.1 Å. The polaron is bound by 41.8 meV, and its mass is 0.54.", "Holes, at Γ: the conductivity mass is 1.2, and α uses ⟨√m⟩² = 1.2. Summed over the polar modes, α is 1.57, and with a mean phonon of 44 meV the length √(ħ/2mω) is 8.4 Å. The polaron is bound by 70.4 meV, and its mass is 1.8. With the band's anisotropy, the coupling adds to the polaron's mass, to first order, as α = 1.97 would in a round band. By direction and band, the masses run from about 0.37 to 2.6 or more, so one mass stands for them only roughly.", "Each band within 0.12 eV of an edge is calculated out to 0.4 Å⁻¹ from it, and interpolated smoothly between the calculated directions. The conductivity mass is from the carriers' mean squared speed in those bands, by Boltzmann's weights. Their kT is set to two fifths of the phonons' energy, so that a parabolic band's current would be carried at that energy.", "For the coupling and the range of masses, a band is taken as a parabola in each direction, which understates α and the polaron's mass where it flattens further out. Where it doesn't reach the phonons' energy, the parabola is fitted where it comes nearest to that, and is rough. In the coupling, a split-off band counts by its Boltzmann factor at 300 K, or is left out if it's over 0.04 eV away and flat in some direction. A polaron's mass is the conductivity mass times the factor that Feynman's whole solution gives for the ellipsoid that best fits its band."]}, "run_times": {"this_property": ["r²SCAN DFPT Γ-point phonons, permittivity and Born charges with their ground state (16 atoms, 48 k-points, further k-points of its own for the field's response): 5 s on one H100 GPU.", "r²SCAN single point with band energies (16 atoms, 36 k-points, bands at 105 k-points): 21 s on 16 vCPUs (AMD EPYC).", "Together these used 5.6 vCPU-minutes and 5 s of an H100."]}}